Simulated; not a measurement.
{"formula": "CaCrO4", "space_group": "Cmcm", "property": "Seebeck coefficient against doping and temperature", "of": {"carriers": "electrons"}, "method": {"name": "Boltzmann equation at a constant relaxation time, on r²SCAN's bands with spin–orbit coupling", "program": "The DFT code and BoltzTraP2 26.3.1", "known_error": "In our only tests with gaps over 1 eV in r²SCAN, on three oxides and TiCoSb, whose gaps reach 2.2 eV, it fell short of all 14 measured coefficients, typically by a third."}, "notes": ["BoltzTraP2 interpolated the bands from 98 k-points that symmetry leaves distinct, and misses further points near the edges by about 1 meV.", "Each mass is that of one parabolic band with as many electrons and the same conductivity or Seebeck coefficient.", "The values without an axis are for grains of all orientations side by side.", "While one sign of carrier conducts, the coefficient depends on how the relaxation time changes with energy, and not on its length. The second set of values has scattering in proportion to the density of states, which in doped crystals missed measurements by more, nearly always falling short, and sometimes had the wrong sign.", "Doping only moves the Fermi level in the static crystal's bands, which is crude at 10²¹ per cm³. Phonon drag and polarons are left out, and whether the crystal can be so doped or so heated isn't calculated.", "The remaining notes are on the crystal's structure and ground state.", "In a chromate or an alkali metal's vanadate, the gap in r²SCAN can be too wide, as four were by 15 to 23% in our tests."], "caution": "Some of these results are doubtful; see the notes after them.", "structure": {"cell": {"a": 5.674, "b": 8.735, "c": 7.357}, "sites": [["Ca", "4a", 0, 0, 0], ["Cr", "4c", 0, 0.3657, 0.25], ["O", "8f", 0, 0.2611, 0.0689], ["O", "8g", 0.2416, 0.474, 0.25]], "relaxed_in": "r²SCAN", "starting_structure": "a guess, made by putting other elements into another crystal's structure, and relaxing or resizing it with learned potentials"}, "values": {"net_doping_per_cm3": [1e+18, 1e+19, 1e+20, 1e+21], "seebeck_coefficient_microvolt_per_K": {"300 K": [-748, -550, -356, -188], "600 K": [-842, -643, -445, -250], "900 K": [-873, -675, -476, -278]}, "seebeck_coefficient_with_scattering_by_density_of_states_microvolt_per_K": {"300 K": [-634, -436, -242, -78], "600 K": [-760, -562, -364, -176], "900 K": [-824, -626, -428, -234]}, "seebeck_coefficient_by_axis_microvolt_per_K": {"a": {"300 K": [-720, -522, -329, -163], "600 K": [-821, -622, -424, -230], "900 K": [-858, -660, -462, -264]}, "b": {"300 K": [-765, -568, -373, -204], "600 K": [-861, -663, -465, -269], "900 K": [-886, -688, -489, -290]}, "c": {"300 K": [-795, -597, -402, -218], "600 K": [-857, -659, -461, -262], "900 K": [-882, -684, -486, -286]}}, "conductivity_over_relaxation_time_1e18_per_ohm_m_s": {"300 K": [0.0057, 0.057, 0.56, 4.9], "600 K": [0.0036, 0.035, 0.35, 3.3], "900 K": [0.0025, 0.025, 0.25, 2.4]}, "conductivity_over_relaxation_time_by_axis_1e18_per_ohm_m_s": {"a": {"300 K": [0.0096, 0.096, 0.92, 7.3], "600 K": [0.0049, 0.049, 0.48, 4.4], "900 K": [0.0032, 0.032, 0.32, 3.0]}, "b": {"300 K": [0.0032, 0.032, 0.31, 2.9], "600 K": [0.0023, 0.023, 0.23, 2.2], "900 K": [0.0018, 0.018, 0.18, 1.7]}, "c": {"300 K": [0.0044, 0.044, 0.44, 4.5], "600 K": [0.0035, 0.035, 0.34, 3.3], "900 K": [0.0026, 0.026, 0.26, 2.5]}}, "fermi_level_above_the_conduction_band_bottom_eV": {"300 K": [-0.15, -0.09, -0.03, 0.04], "600 K": [-0.39, -0.27, -0.15, -0.02], "900 K": [-0.64, -0.46, -0.28, -0.1]}, "conductivity_mass_in_electron_masses": {"300 K": [4.9, 5.0, 5.0, 5.8], "600 K": [7.9, 7.9, 8.0, 8.5], "900 K": [11, 11, 11, 12]}, "seebeck_mass_in_electron_masses": {"300 K": [7.2, 7.2, 7.4, 8.7], "600 K": [7.4, 7.4, 7.4, 7.3], "900 K": [6.3, 6.3, 6.3, 6.1]}, "highest_power_factor_over_relaxation_time_1e10_W_per_m_K2_s": {"300 K": 17, "600 K": 21, "900 K": 19}, "doping_at_that_power_factor_per_cm3": {"300 K": 1e+21, "600 K": 1e+21, "900 K": 1e+21}, "seebeck_coefficient_at_that_power_factor_microvolt_per_K": {"300 K": -188, "600 K": -250, "900 K": -278}, "gap_of_these_bands_eV": 3.04}, "ground_state": {"method": "r²SCAN", "program": "dft", "energy_above_hull_meV_per_atom": 41, "magnetic_order": "none"}, "notes_on_the_results": {"notes": ["The bands have a gap of 3.04 eV, against a gap of 3.04 eV without spin–orbit coupling.", "Within 0.3 eV of their bottom, the conduction bands have minima at Γ (one valley), at Γ (one valley, 0.07 eV higher), at the zone-boundary point k = (0, 0, 0.5) (one valley, 0.07 eV higher) and at Γ (one valley, 0.10 eV higher). Here k is in the reciprocal axes of the conventional cell. Valleys with a barrier of under 15 meV between them count as one.", "The highest power factor is sought among the dopings of 10¹⁷ to 10²¹ per cm³ that give the coefficient the carriers' own sign, and leave the Fermi level within 0.5 eV of the gap. At 300, 600 and 900 K it is still rising at one of those limits.", "The remaining notes are on the crystal's structure and ground state.", "The crystal lies 41 meV per atom above another structure of this formula, a measured one (COD 1010939) in space group I4_1/amd."]}, "run_times": {"this_property": ["r²SCAN+SOC single point with band energies, 2 runs (12 atoms, 48 k-points): 13 s (bands at 48 k-points) and 22 s (bands at 70 k-points) on 16 vCPUs (Intel Xeon).", "BoltzTraP2, band interpolation and Boltzmann transport (12 atoms, 11 bands, 98 irreducible k-points): 6 s on 4 vCPUs (AMD EPYC).", "BoltzTraP2, band interpolation and search for valleys (12 atoms, 11 bands, 98 irreducible k-points): 4 s on 4 vCPUs (AMD EPYC).", "Together these used 10 vCPU-minutes."]}}